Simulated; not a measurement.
{"formula": "LiNO3", "space_group": "R-3c", "property": "relaxed structure and ground state", "method": {"name": "PBE0", "program": "dft", "in_general": "The crystal is relaxed with density functional theory in a plane-wave PAW code, using PBE0, a hybrid functional with a quarter of exact exchange, with spin. DFT starts from a learned potential's guess (PET-MAD or PET-OMat) where that lies near the starting structure, and from the starting structure too where the guess goes far. A few collinear magnetic orders are tried wherever a moment survives, and the relaxation keeps the starting symmetry unless such an order lowers it. All this is at 0 K, for perfectly ordered crystals, without zero-point energy, spin–orbit coupling, a Hubbard U or long-range dispersion forces. Here r²SCAN relaxes each crystal first and searches its magnetic orders. PBE0 then relaxes it again on a coarser k-mesh, and its energy is corrected to the usual mesh by the change that r²SCAN shows between the two. In HSE06, where we tested it, that leaves an error of about 2 meV per atom in an insulator, and up to 20 in a metal. Where both functionals give a crystal no moments and a gap of over 0.15 eV, and r²SCAN shows that the coarser mesh displaces its structure, that is corrected in the same way."}, "values": {"volume_Å3_per_atom": 9.7, "density_g_per_cm3": 2.36, "formation_energy_eV_per_atom": -0.951, "band_gap_eV": 6.03, "least_direct_gap_eV": 6.46, "magnetic_order": "none"}, "structure": {"cell": {"a": 4.694, "c": 15.251}, "sites": [["Li", "6b", 0, 0, 0], ["N", "6a", 0, 0, 0.25], ["O", "18e", 0.2641, 0, 0.25]], "relaxed_in": "PBE0", "starting_structure": "a calculated one from the Materials Project", "before_relaxation": {"space_group": "R-3c", "cell": {"a": 4.655, "c": 14.836}, "sites": [["Li", "6b", 0, 0, 0], ["N", "6a", 0, 0, 0.25], ["O", "18e", 0.2702, 0, 0.25]]}}, "notes_on_the_results": {"notes": ["Relaxed LiNO₃: space group R-3c, 10 atoms in the primitive cell, 9.70 Å³ per atom, 2.36 g/cm³", "Neighbours: Li has 6 O at 2.16 Å [LiO₆ octahedron]. N has 3 O at 1.24 Å. O has 1 N at 1.24 Å and 2 Li at 2.16 Å. The shortest Li–Li distance is 3.72 Å.", "Formation energy: −0.951 eV per atom, from bcc Li (space group Im-3m), N₂ molecules and O₂ molecules.", "Magnetism: no moments.", "r²SCAN had relaxed the crystal to 9.44 Å³ per atom.", "Band gap (PBE0): 6.03 eV, indirect, from a point near k = (0.24, 0.38, 1) to Γ. The least direct gap is 6.46 eV, at the zone-boundary point k = (0, 0.5, 1). The nitrate ion also absorbs light near 4.1 eV, by an excitation within the ion, which a band gap leaves out (in water at 303 nm: Holliman et al., 2017, Sci. Rep. 7, 11105). On this structure r²SCAN's gap is 3.72 eV, and its least direct gap is 4.12 eV. Here k is in the reciprocal axes of the conventional cell."]}, "run_times": {"this_calculation": ["r²SCAN single point, 4 runs (10 atoms): from 3 s (50 k-points) to 5 s (448 k-points) on 4 vCPUs (AMD EPYC), summing to 16 s.", "r²SCAN relaxation (10 atoms, 108 k-points, 5 steps): 4 s on 4 vCPUs (AMD EPYC).", "PBE0 relaxation (10 atoms, 50 k-points, 7 steps): 17 s on 16 vCPUs (Intel Xeon).", "r²SCAN single point with band energies, 3 runs (10 atoms, 108 k-points): from 3 s (bands at 19 k-points) to 5 s (bands at 92 k-points) on 4 vCPUs (AMD EPYC), summing to 12 s.", "PBE0 single point with band energies (10 atoms, 4×4×4 k-mesh, bands at 2 k-points): 9 s on 16 vCPUs (AMD EPYC).", "Together these used 9.1 vCPU-minutes."]}}